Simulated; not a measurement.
{"formula": "CsSbSiS4", "space_group": "P2_1/m", "property": "electric field gradients and quadrupole couplings", "method": {"name": "r²SCAN+rVV10", "program": "dft", "known_error": "In our tests on 74 crystals, 83 quadrupole couplings of various elements lay typically 10% from the measured ones, and within 25% four times in five, though small ones can be far off."}, "notes": ["The gradients are for atoms at rest. Vzz is the tensor's principal value of largest size. A coupling is the size of eQVzz/h, for the isotope's tabulated quadrupole moment Q (Stone, IAEA, INDC(NDS)-0833, 2021). A site's number counts its element's sites in the structure's order.", "Spin–orbit coupling is left out, which can move the gradients at and beside Sb. In our tests it moved some heavy elements' by next to nothing, and Bi's in Bi₂Se₃ by over half.", "The remaining notes are on the crystal's structure and ground state.", "The gap in r²SCAN+rVV10 is typically 20 to 30% too narrow, by our tests."], "structure": {"cell": {"a": 6.485, "b": 6.709, "c": 9.531, "beta": 110.78}, "sites": [["Cs", "2e", 0.2139, 0.25, 0.4416], ["Sb", "2e", 0.2766, 0.25, 1.0064], ["Si", "2e", 0.7249, 0.25, 0.8273], ["S", "2e", 0.9051, 0.25, 0.6879], ["S", "2e", 0.9261, 0.25, 0.0623], ["S", "4f", 0.4924, 0.4976, 0.2096]], "relaxed_in": "r²SCAN+rVV10", "starting_structure": "a calculated one from the Alexandria database"}, "values": {"sites": {"Cs": {"Vzz_1e21_V_per_m2": 5.57, "asymmetry": 0.47, "isotope": "133Cs", "quadrupole_coupling_size_MHz": 0.462, "highest_NQR_line_MHz": 0.097}, "Sb": {"Vzz_1e21_V_per_m2": -15.8, "asymmetry": 0.41, "Vzz_axis": "at 49° to its shortest bond (to S)", "isotope": "121Sb", "quadrupole_coupling_size_MHz": 207, "highest_NQR_line_MHz": 60.2}, "Si": {"Vzz_1e21_V_per_m2": -2.51, "asymmetry": 0.07}, "S1": {"Vzz_1e21_V_per_m2": 10.1, "asymmetry": 0.54, "isotope": "33S", "quadrupole_coupling_size_MHz": 16.9, "highest_NQR_line_MHz": 8.88}, "S2": {"Vzz_1e21_V_per_m2": -11.4, "asymmetry": 0.6, "isotope": "33S", "quadrupole_coupling_size_MHz": 19.2, "highest_NQR_line_MHz": 10.2}, "S3": {"Vzz_1e21_V_per_m2": -11.5, "asymmetry": 0.72, "isotope": "33S", "quadrupole_coupling_size_MHz": 19.2, "highest_NQR_line_MHz": 10.4}}}, "ground_state": {"method": "r²SCAN+rVV10", "program": "dft", "energy_above_hull_meV_per_atom": 22, "magnetic_order": "none"}, "notes_on_the_results": {"notes": ["By Löwdin's projections, Sb's p orbital along the axis of Vzz holds 0.86 electrons, and the two across it 0.70 each on average. These counts move charge from anions to cations, so they compare only between sites with like neighbours, and to about 0.03 electron. In our tests an imbalance of under 0.2 electron followed the gradient poorly.", "The remaining notes are on the crystal's structure and ground state.", "The crystal lies 22 meV per atom above another structure of this formula, one from our own calculations in space group P2_1."]}, "run_times": {"this_property": ["r²SCAN+rVV10 single point with electric field gradients (14 atoms, 96 k-points): 12 s on 16 vCPUs (Intel Xeon).", "r²SCAN+rVV10 single point (14 atoms, 96 k-points): 16 s on 16 vCPUs (Intel Xeon).", "Together these used 7.5 vCPU-minutes."]}}